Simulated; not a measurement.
{"formula": "ScMgCu", "space_group": "P-62m", "property": "optical response and colour of a metal", "method": {"name": "r²SCAN", "program": "dft", "known_error": "In our tests on 21 metals, its reflectance near 633 nm missed the measured one by 4 percentage points in the median, but by 19 to 28 in copper, TiN and AuAl₂, and in an earlier test by 38 in VN."}, "notes": ["The spectrum is that of independent particles, without local fields or spin–orbit coupling. The free electrons' damping isn't calculated, but taken as 0.1 eV. The transitions between bands are smeared by 0.1 eV, and their lifetimes, which would smooth peaks and dips, are left out.", "A reflectance is a flat surface's at normal incidence, and the colour is that of its mirror reflection in daylight. They and ε are means over polarisations. The film is free-standing and has that mean ε, and the sunlight is AM1.5G. The sphere is far smaller than the wavelength, and a value for a range is a mean over photon energy.", "r²SCAN puts the filled d bands of Cu too high, so any transitions from them begin too low, in a true metal by some tenths of an eV.", "The lowest plasmon is taken as the first energy at which ε₁ rises through zero with an ε₂ under 2, or under 5 if that zero is sharp. The strongest peak of energy loss can lie far higher."], "structure": {"cell": {"a": 7.192, "c": 3.736}, "sites": [["Sc", "3f", 0.4116, 0, 0], ["Mg", "3g", 0.7487, 0, 0.5], ["Cu", "1a", 0, 0, 0], ["Cu", "2d", "1/3", "2/3", 0.5]], "relaxed_in": "r²SCAN", "starting_structure": "a calculated one from the Open Quantum Materials Database"}, "values": {"unscreened_plasma_energy_of_free_electrons_eV": 4.15, "least_unscreened_plasma_energy_over_polarisations_eV": 3.65, "polarisation_of_plasmon_and_onset": "along c", "lowest_plasmon_eV": 4.88, "interband_onset_eV": null, "width_of_clear_window_above_plasmon_eV": 0.0, "reflectance_percent": {"450 nm": 53, "550 nm": 64, "633 nm": 68, "650 nm": 69}, "permittivity_at_633_nm": {"ε1": -11, "ε2": 13}, "interband_ε2": {"0.5 eV": 76, "0.75 eV": 39, "1 eV": 26, "1.25 eV": 25, "1.5 eV": 27, "2 eV": 12, "3 eV": 6.4, "5 eV": 6.1}, "plasmonic_quality_−ε1/ε2_at_633_nm": 0.87, "colour_CIELAB": {"L*": 84, "a*": -2, "b*": 10, "C*": 10}, "sunlight_absorbed_by_an_opaque_piece_percent": 34, "daylight_through_a_10_nm_film_percent": 34, "width_of_hyperbolic_range_eV": 0.0, "absorption_of_a_small_sphere_in_water_um2_per_um3": {"400 to 700 nm": 28, "700 to 1350 nm": 4.8}, "mean_interband_ε2_from_800_to_2500_nm": 35}, "ground_state": {"method": "r²SCAN", "program": "dft", "energy_above_hull_meV_per_atom": 42, "magnetic_order": "none"}, "notes_on_the_results": {"notes": ["The free electrons' plasma energy is 4.15 eV (3.6 across c and 5.0 along c). The plasmon is given for light polarised along c, where the crystal conducts best. That polarisation's ε₁ first rises through zero at 3.06 eV, but with an ε₂ of 6.9 that is too damped to count as a plasmon. The lowest zero that is sharp, or has little loss, is the plasmon at 4.88 eV. By axis, the lowest plasmons are: 4.85 eV across c and 4.88 eV (a zero at 3.06 eV is too damped) along c.", "Up to 8 eV, the mean ε₂ of the transitions between bands has local peaks of 8.9 at 3.4 eV and 9.8 at 5.2 eV. For light polarised along c, the ε₂ of the transitions between bands is already over 1 at 0.3 eV, the lowest energy that is looked at, so no onset is given. It is over 1 at the plasmon, so no clear window, in which it would stay under 1, opens there.", "At 633 nm, depending on the polarisation, it reflects 71% across c and 61% along c, a contrast of 10 points.", "Between 0.5 and 5 eV, a small sphere of it in water absorbs with its most prominent peak at 4.72 eV, where its cross-section for each volume is 85 μm² per μm³ and ε is −1.7 + 4.9i for the polarisation that absorbs most. The sphere's plasmon needs ε₁ near −3.5 and a small ε₂.", "From 3.07 eV to 3.40 eV, ε₁ is negative for one polarisation and positive for another. But to count as hyperbolic it has to be larger in size than ε₂ in both, and no such range is 0.05 eV wide. Within that stretch it comes nearest at 3.22 eV, where ε is −1.2 + 6.4i across c and 1.6 + 8.3i along c."]}, "run_times": {"this_property": ["r²SCAN single point with independent-particle optics (9 atoms, 432 k-points, 128 bands, k·p interpolation between the k-points): 97 s on 4 vCPUs (AMD EPYC)."]}}